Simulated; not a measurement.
{"formula": "Sr2PtGe2", "space_group": "C2/m", "property": "optical response and colour of a metal", "method": {"name": "r²SCAN", "program": "dft", "known_error": "In our tests on 21 metals, its reflectance near 633 nm missed the measured one by 4 percentage points in the median, but by 19 to 28 in copper, TiN and AuAl₂, and in an earlier test by 38 in VN."}, "notes": ["The spectrum is that of independent particles, without local fields or spin–orbit coupling. The free electrons' damping isn't calculated, but taken as 0.1 eV. The transitions between bands are smeared by 0.1 eV, and their lifetimes, which would smooth peaks and dips, are left out.", "A reflectance is a flat surface's at normal incidence, and the colour is that of its mirror reflection in daylight. They and ε are means over polarisations. The film is free-standing and has that mean ε, and the sunlight is AM1.5G. The sphere is far smaller than the wavelength, and a value for a range is a mean over photon energy. The dip is the lowest clear local minimum from 390 to 750 nm, and its place is only rough.", "The lowest plasmon is taken as the first energy at which ε₁ rises through zero with an ε₂ under 2, or under 5 if that zero is sharp. The strongest peak of energy loss can lie far higher. Over 8 eV ε₁ often grazes zero, so the plasmon can be many eV wide, and another zero could have counted. Its energy hasn't been tested against measurement."], "values": {"unscreened_plasma_energy_of_free_electrons_eV": 2.61, "least_unscreened_plasma_energy_over_polarisations_eV": 1.05, "polarisation_of_plasmon_and_onset": "in the direction in which the crystal conducts best", "lowest_plasmon_eV": 12.59, "interband_onset_eV": null, "reflectance_percent": {"450 nm": 41, "550 nm": 45, "633 nm": 46, "650 nm": 45}, "permittivity_at_633_nm": {"ε1": 2.9, "ε2": 14}, "dip_in_reflectance": {"wavelength_nm": 720, "reflectance_percent": 41}, "interband_ε2": {"0.5 eV": 44, "0.75 eV": 30, "1 eV": 17, "1.25 eV": 16, "1.5 eV": 11, "2 eV": 13, "3 eV": 7.2, "5 eV": 5.8}, "colour_CIELAB": {"L*": 73, "a*": -1, "b*": 5, "C*": 5}, "sunlight_absorbed_by_an_opaque_piece_percent": 52, "daylight_through_a_10_nm_film_percent": 36, "width_of_hyperbolic_range_eV": 0.35, "absorption_of_a_small_sphere_in_water_um2_per_um3": {"400 to 700 nm": 22, "700 to 1350 nm": 7.8}, "mean_interband_ε2_from_800_to_2500_nm": 22}, "structure": {"cell": {"a": 11.617, "b": 4.389, "c": 11.212, "beta": 115.41}, "sites": [["Sr", "4i", 0.102, 0, 0.398], ["Sr", "4i", 0.2884, 0, 0.8514], ["Pt", "4i", 0.4415, 0, 0.1861], ["Ge", "4i", 0.0391, 0, 0.9133], ["Ge", "4i", 0.3943, 0, 0.3872]], "relaxed_in": "r²SCAN", "starting_structure": "a calculated one from the Alexandria database"}, "ground_state": {"method": "r²SCAN", "program": "dft", "energy_above_hull_meV_per_atom": 52, "magnetic_order": "none"}, "notes_on_the_results": {"notes": ["The free electrons' plasma energy is 2.61 eV (3.8 along b, 2.2 at 6° from c and 1.1 nearly perpendicular to the bc plane). The plasmon is given for light polarised in the direction in which the crystal conducts best. That polarisation's ε₁ first rises through zero at 1.61 eV, but with an ε₂ of 8.1 that is too damped to count as a plasmon. The lowest zero that is sharp, or has little loss, is the plasmon at 12.59 eV.", "Up to 8 eV, the mean ε₂ of the transitions between bands has a local peak of 14 at 2.0 eV. For light polarised in the direction in which the crystal conducts best, the ε₂ of the transitions between bands is already over 1 at 0.3 eV, the lowest energy that is looked at, so no onset is given. A clear window, in which it stays under 1 just above the plasmon, is looked for only where the plasmon lies under 5 eV.", "At 633 nm, by axis, ε is −3.2 + 16i at 6° from c, 2.1 + 14i along b and 9.7 + 12i nearly perpendicular to the bc plane. Depending on the polarisation, the reflectance runs from 39 to 54%, a contrast of 15 points.", "Between 0.5 and 5 eV, a small sphere of it in water absorbs with its most prominent peak at 1.60 eV, where its cross-section for each volume is 12 μm² per μm³ and ε is −0.36 + 8.1i for the polarisation that absorbs most. By 5 eV that cross-section has risen further, to 70. The sphere's plasmon needs ε₁ near −3.5 and a small ε₂.", "From 0.74 eV to 1.09 eV the crystal is hyperbolic: ε₁ is negative for one polarisation and positive for another, and in both larger in size than ε₂. The loss matters least at 0.92 eV, where ε is −23 + 18i along b and 14 + 6.6i nearly perpendicular to the bc plane. Its lower end is set by the negative ε₁, and just beyond it ε is −35 + 35i along b. Its upper end is set by the negative ε₁, and just beyond it ε is −12 + 12i along b."]}, "run_times": {"this_property": ["r²SCAN single point with independent-particle optics (10 atoms, 240 k-points, 120-point k-mesh for the optics, 169 bands, k·p interpolation between the k-points): 46 s on 16 vCPUs (AMD EPYC)."]}}